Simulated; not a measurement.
{"material": "amorphous SiO₂/largely crystalline HfO₂ with an oxide layer of 50% Ga and 50% Y", "family": "dipole layers between amorphous silica and largely crystalline hafnia", "design": {"dopant": "Ga", "codopant": "Y", "share": 50}, "added_cations_1e14_per_cm2": {"Ga": 3.63, "Y": 3.63}, "method": "Learned potentials made this structure. NEP89 quenched the two films, and PET-MAD relaxed them, and then, with every mass set to 25 u, melted the middle of the stack at 5000 K, held it at 3200 K for 4.5 ps, cooled it to 1400 K in 9 ps and then to 100 K, and relaxed it. r²SCAN at 500 eV (PAW, Γ point, dipole correction) then relaxed it for up to 12 steps, towards 0.12 eV/Å. Atoms tagged 0 stayed where the potentials put them, and those tagged 2 moved as one body. The undoped stacks' and crystalline oxides' values were calculated beforehand in the DFT code, with the same PAW files. A threshold shift is the vacuum step of a blank, which is the same stack with a layer of HfO₂, less this stack's.", "check_against_measurements": "This method missed its check: for six elements, differences between mean shifts were 0.32 V off, where 0.25 was allowed and predicting no change gives 0.44. That supports a large change's direction, and not its size. The other quantities are unchecked. No measured shift was compared for Ga. Measured with Y alone, in other stacks: −0.14 V for 0.1 nm of its oxide, and −0.22 V for 0.7 nm (Zheng et al., IEEE Transactions on Electron Devices, 2022).", "limits": "There is no silicon channel, gate metal or fixed charge, and the layer was put at the interface by hand. The potentials have no explicit long-range electrostatics. PET-MAD's energies favour large dipoles more than r²SCAN's do, so it probably exaggerates differences between layers. The slab's free faces can set its gap. The melt's height is fixed by an assumed volume for each oxide, which the added thickness mostly repeats.", "note": "This is one small glass. Its step scatters from glass to glass by 0.6 to 1.2 V, depending on the layer, so only the mean of many is a prediction. A state's shares are as the DFT code divides it among the atoms, and another division would give other shares.", "zero_of_the_shifts": "The blank only adds HfO₂ to HfO₂, which should shift nothing, yet its vacuum step lies 0.26 ± 0.05 V from that of the stack with no layer, for an unknown cause. So the zero of these shifts is unsure by about that much, and those from the blank were mostly more negative than the measured ones. This layer's mean shift is negative from the blank and positive from the stack with no layer, so the calculation doesn't show which way it moves a threshold.", "threshold_shift_of_all_cells_V": {"mean": -0.249, "standard_error": 0.071, "cells": 126, "mean_from_the_stack_with_no_layer": 0.009}, "r2SCAN": {"vacuum_step_hafnia_less_silica_eV": -1.938, "slab_gap_eV": 4.039, "highest_filled_state_shares": {"Si": 0.03, "O": 0.95, "Hf": 0.0, "Ga": 0.0, "Y": 0.02}, "lowest_empty_state_shares": {"Si": 0.01, "O": 0.45, "Hf": 0.47, "Ga": 0.03, "Y": 0.04}, "threshold_shift_V": 0.519, "largest_force_left_eV_per_angstrom": 0.099, "dopants": {"Ga": {"effective_coordination_number": 3.94, "oxygen_bond_angstrom": 1.857, "share_of_its_oxygens_on_Si": 0.69, "share_of_its_oxygens_on_Hf": 0.31}, "Y": {"effective_coordination_number": 5.06, "oxygen_bond_angstrom": 2.269, "share_of_its_oxygens_on_Si": 0.6, "share_of_its_oxygens_on_Hf": 0.5}}, "Si_O_Si_bridges": 37, "oxygens_on_one_Si": 22, "O_O_bonds": 0}, "structure_from_the_learned_potentials": {"cell_angstrom": [10.5, 10.5, 29.0], "elements": "Si O O Si Si Si Si O O Si Si O Si O O O O O O Si O O Si O O O O Si O Si O Si O O O O O O Si O O O Si O Si O Si Si O Si O Si Si O O Si O O O O O O O Si O Si O O O O O O O O O Hf Hf Hf O O O Hf O Hf O Hf O Hf Hf Hf O O O Hf O O Hf Hf O O Hf Hf O O O Hf O O Hf O O Hf O O O O O Hf Hf O O Hf O O Hf O O Hf Hf O O O O O O O O O O O Hf O O O Ga Ga Y O O O Ga Y Y Y O O O O O O O O Ga O", "tags": "00011000001101010111011001100101111101110100111110001101111001001010101012121222221222212211211211212121112211121121212211221222211121121121112211111111111111111111", "positions_angstrom": [[0.76, 0.581, 5.92], [4.452, 4.374, 8.086], [8.65, 3.185, 6.81], [2.676, 0.752, 15.508], [9.8, 5.497, 10.173], [4.683, 7.5, 6.62], [5.706, 1.906, 6.013], [0.191, 9.733, 6.627], [2.17, 0.05, 5.268], [8.631, 1.666, 6.22], [7.151, 6.682, 10.848], [4.159, 7.73, 10.664], [9.533, 9.768, 7.77], [2.57, 6.175, 12.247], [4.379, 6.017, 6.007], [0.461, 4.914, 11.122], [1.183, 1.844, 6.846], [3.45, 1.622, 12.066], [8.212, 0.059, 12.683], [4.774, 9.644, 16.489], [5.341, 3.475, 5.748], [5.336, 10.083, 9.538], [7.548, 2.73, 15.377], [3.704, 10.429, 7.523], [3.813, 7.754, 7.976], [5.806, 10.039, 12.658], [10.264, 6.937, 9.546], [9.352, 4.511, 7.413], [2.787, 3.875, 6.11], [1.41, 5.106, 12.394], [4.206, 8.718, 5.63], [0.462, 6.102, 15.129], [10.215, 9.672, 9.239], [0.816, 1.292, 12.708], [7.826, 1.248, 15.927], [6.898, 3.626, 16.649], [7.197, 1.58, 5.47], [7.328, 8.241, 11.334], [3.238, 4.362, 9.166], [8.481, 5.767, 11.079], [8.646, 0.603, 7.463], [3.876, 3.91, 10.605], [1.56, 3.396, 7.057], [2.054, 3.38, 8.602], [3.154, 7.417, 9.4], [4.865, 1.666, 20.161], [0.3, 8.399, 10.085], [4.382, 2.408, 10.924], [1.921, 8.425, 9.727], [7.62, 7.162, 7.768], [9.89, 1.242, 5.227], [4.726, 0.668, 8.553], [7.253, 9.202, 12.624], [5.895, 2.155, 11.34], [8.622, 8.436, 7.766], [2.127, 2.121, 12.919], [7.016, 6.779, 9.228], [3.86, 1.569, 9.627], [6.024, 8.766, 15.94], [9.582, 4.357, 9.009], [0.354, 4.46, 6.778], [10.485, 8.584, 11.633], [4.675, 0.869, 5.293], [4.265, 4.461, 6.462], [1.662, 10.036, 15.289], [3.661, 10.243, 5.898], [2.691, 5.866, 9.378], [8.454, 5.859, 7.184], [0.504, 5.437, 13.69], [5.608, 1.663, 7.63], [3.596, 8.443, 16.228], [6.298, 7.531, 6.882], [4.466, 4.978, 15.892], [6.508, 1.579, 23.77], [7.347, 8.353, 19.836], [5.07, 1.578, 22.245], [5.693, 4.79, 17.94], [10.325, 5.073, 22.24], [6.182, 10.326, 21.958], [8.953, 5.072, 23.709], [3.656, 6.833, 21.765], [10.32, 1.577, 22.242], [4.743, 6.596, 17.911], [5.067, 8.579, 22.25], [3.654, 10.331, 21.762], [7.655, 10.326, 23.343], [8.914, 3.317, 21.757], [3.59, 6.75, 19.606], [7.658, 6.825, 23.343], [7.658, 3.322, 23.341], [2.257, 1.545, 16.838], [2.332, 5.12, 20.004], [3.696, 8.583, 23.722], [0.798, 5.24, 18.62], [7.545, 4.965, 18.894], [8.908, 6.827, 21.758], [3.841, 10.476, 19.624], [8.461, 9.945, 19.496], [1.256, 8.578, 23.77], [9.674, 3.63, 17.984], [2.405, 6.827, 23.347], [8.664, 3.073, 19.643], [6.191, 3.326, 21.949], [10.228, 1.818, 20.08], [8.119, 9.21, 17.514], [3.408, 3.316, 19.744], [0.941, 3.325, 21.95], [6.514, 5.074, 23.77], [1.095, 1.412, 18.597], [4.366, 8.555, 20.128], [6.954, 6.293, 16.407], [2.407, 3.325, 23.344], [9.986, 5.126, 20.163], [10.16, 0.105, 17.931], [0.934, 6.827, 21.957], [4.894, 5.024, 19.972], [0.932, 10.328, 21.956], [8.634, 6.865, 19.71], [2.403, 10.328, 23.346], [8.948, 8.577, 23.713], [5.959, 5.972, 11.688], [4.994, 6.856, 15.825], [3.698, 1.578, 23.719], [3.663, 3.324, 21.761], [8.631, 4.908, 16.761], [6.183, 6.828, 21.959], [1.261, 5.075, 23.77], [10.319, 8.578, 22.242], [5.074, 5.075, 22.246], [9.65, 6.512, 17.964], [4.916, 10.23, 17.941], [9.931, 8.512, 19.985], [8.904, 10.328, 21.756], [1.747, 3.428, 18.328], [9.627, 9.323, 15.379], [6.508, 8.576, 23.773], [2.12, 10.044, 18.572], [4.316, 7.27, 13.932], [1.256, 1.581, 23.771], [2.422, 1.55, 20.018], [8.025, 8.042, 15.785], [4.324, 3.371, 17.945], [3.702, 5.076, 23.715], [8.948, 1.572, 23.716], [6.727, 1.292, 12.733], [4.325, 6.561, 12.15], [2.797, 3.665, 16.295], [7.552, 8.26, 13.897], [0.992, 5.093, 16.324], [4.237, 0.3, 15.464], [8.966, 0.104, 16.555], [0.169, 9.858, 13.282], [1.046, 8.702, 17.274], [4.04, 9.867, 11.293], [6.668, 2.529, 14.045], [2.096, 3.691, 12.722], [2.621, 2.054, 14.506], [7.77, 1.375, 19.322], [8.874, 3.662, 15.215], [9.389, 6.446, 15.44], [2.506, 9.339, 12.886], [1.338, 7.464, 15.197], [2.783, 8.374, 14.368], [1.911, 7.013, 18.421]]}, "structure_after_r2SCAN": {"cell_angstrom": [10.5, 10.5, 29.0], "elements": "Si O O Si Si Si Si O O Si Si O Si O O O O O O Si O O Si O O O O Si O Si O Si O O O O O O Si O O O Si O Si O Si Si O Si O Si Si O O Si O O O O O O O Si O Si O O O O O O O O O Hf Hf Hf O O O Hf O Hf O Hf O Hf Hf Hf O O O Hf O O Hf Hf O O Hf Hf O O O Hf O O Hf O O Hf O O O O O Hf Hf O O Hf O O Hf O O Hf Hf O O O O O O O O O O O Hf O O O Ga Ga Y O O O Ga Y Y Y O O O O O O O O Ga O", "tags": "00011000001101010111011001100101111101110100111110001101111001001010101012121222221222212211211211212121112211121121212211221222211121121121112211111111111111111111", "positions_angstrom": [[0.76, 0.581, 5.92], [4.452, 4.374, 8.086], [8.65, 3.185, 6.81], [2.853, 0.661, 15.491], [9.872, 5.486, 10.16], [4.683, 7.5, 6.62], [5.706, 1.906, 6.013], [0.191, 9.733, 6.627], [2.17, 0.05, 5.268], [8.631, 1.666, 6.22], [7.23, 6.656, 10.84], [4.205, 7.694, 10.658], [9.533, 9.768, 7.77], [2.664, 6.1, 12.248], [4.379, 6.017, 6.007], [0.554, 4.874, 11.076], [1.183, 1.844, 6.846], [3.48, 1.591, 12.042], [8.292, 0.052, 12.601], [4.942, 9.554, 16.448], [5.341, 3.475, 5.748], [5.358, 10.086, 9.529], [7.688, 2.667, 15.319], [3.704, 10.429, 7.523], [3.813, 7.754, 7.976], [5.894, 9.994, 12.657], [10.332, 6.917, 9.514], [9.352, 4.511, 7.413], [2.787, 3.875, 6.11], [1.477, 5.06, 12.367], [4.206, 8.718, 5.63], [0.597, 6.042, 15.09], [10.238, 9.657, 9.226], [0.889, 1.223, 12.776], [8.047, 1.183, 15.81], [7.06, 3.519, 16.627], [7.197, 1.58, 5.47], [7.389, 8.221, 11.297], [3.241, 4.355, 9.166], [8.575, 5.772, 11.089], [8.646, 0.603, 7.463], [3.881, 3.896, 10.606], [1.56, 3.396, 7.057], [2.054, 3.38, 8.602], [3.181, 7.404, 9.404], [5.015, 1.562, 20.111], [0.346, 8.385, 10.057], [4.402, 2.393, 10.91], [1.967, 8.431, 9.73], [7.62, 7.162, 7.768], [9.89, 1.242, 5.227], [4.726, 0.668, 8.553], [7.356, 9.189, 12.58], [5.91, 2.13, 11.333], [8.622, 8.436, 7.766], [2.192, 2.072, 12.941], [7.052, 6.744, 9.227], [3.873, 1.579, 9.609], [6.191, 8.684, 15.906], [9.582, 4.357, 9.009], [0.354, 4.46, 6.778], [10.538, 8.548, 11.607], [4.675, 0.869, 5.293], [4.265, 4.461, 6.462], [1.835, 9.949, 15.297], [3.661, 10.243, 5.898], [2.7, 5.86, 9.382], [8.454, 5.859, 7.184], [0.543, 5.452, 13.62], [5.608, 1.663, 7.63], [3.764, 8.357, 16.207], [6.298, 7.531, 6.882], [4.635, 4.895, 15.858], [6.642, 1.469, 23.722], [7.506, 8.259, 19.796], [5.204, 1.468, 22.196], [5.848, 4.696, 17.893], [10.459, 4.963, 22.192], [6.316, 10.216, 21.909], [9.086, 4.962, 23.66], [3.79, 6.723, 21.717], [10.454, 1.467, 22.193], [4.889, 6.495, 17.869], [5.201, 8.469, 22.202], [3.788, 10.221, 21.714], [7.789, 10.216, 23.294], [9.048, 3.207, 21.709], [3.744, 6.649, 19.556], [7.792, 6.715, 23.294], [7.792, 3.212, 23.292], [2.47, 1.455, 16.83], [2.489, 5.015, 19.96], [3.83, 8.473, 23.674], [0.961, 5.144, 18.58], [7.707, 4.888, 18.847], [9.042, 6.717, 21.71], [3.999, 10.368, 19.573], [8.624, 9.842, 19.461], [1.39, 8.468, 23.721], [9.834, 3.541, 17.928], [2.539, 6.717, 23.299], [8.832, 2.974, 19.588], [6.325, 3.216, 21.901], [10.391, 1.729, 20.034], [8.279, 9.129, 17.474], [3.564, 3.213, 19.692], [1.075, 3.215, 21.901], [6.647, 4.963, 23.722], [1.262, 1.322, 18.551], [4.524, 8.447, 20.081], [7.104, 6.213, 16.347], [2.541, 3.215, 23.295], [10.143, 5.014, 20.118], [10.324, 0.015, 17.896], [1.068, 6.717, 21.908], [5.049, 4.92, 19.933], [1.066, 10.218, 21.908], [8.779, 6.756, 19.664], [2.537, 10.218, 23.298], [9.082, 8.467, 23.664], [6.045, 5.936, 11.672], [5.151, 6.769, 15.788], [3.832, 1.468, 23.67], [3.797, 3.214, 21.713], [8.78, 4.834, 16.722], [6.317, 6.718, 21.911], [1.395, 4.965, 23.721], [10.453, 8.468, 22.194], [5.208, 4.965, 22.197], [9.827, 6.414, 17.94], [5.088, 10.144, 17.899], [10.085, 8.402, 19.937], [9.038, 10.218, 21.707], [1.9, 3.332, 18.276], [9.787, 9.25, 15.358], [6.642, 8.466, 23.724], [2.275, 9.94, 18.538], [4.44, 7.204, 13.902], [1.39, 1.471, 23.723], [2.581, 1.45, 19.97], [8.177, 7.983, 15.726], [4.476, 3.286, 17.89], [3.836, 4.966, 23.666], [9.082, 1.462, 23.667], [6.798, 1.264, 12.685], [4.408, 6.506, 12.121], [2.961, 3.581, 16.238], [7.722, 8.247, 13.84], [1.152, 5.011, 16.253], [4.413, 0.211, 15.422], [9.121, 0.032, 16.533], [0.274, 9.769, 13.28], [1.187, 8.603, 17.251], [4.127, 9.835, 11.301], [6.756, 2.478, 14.022], [2.119, 3.647, 12.792], [2.772, 1.962, 14.492], [7.945, 1.278, 19.266], [8.988, 3.635, 15.146], [9.543, 6.396, 15.449], [2.6, 9.267, 12.873], [1.496, 7.386, 15.176], [2.924, 8.301, 14.348], [2.072, 6.921, 18.387]]}, "run_times": ["melt and quench of 2 cells with the learned potential PET-MAD, 64 runs (164 atoms): 1,965 to 5,488 s each on 4 vCPUs (AMD EPYC, Intel Xeon).", "r²SCAN relaxation, 127 runs (164 atoms): 103 to 983 s each on 16 vCPUs (AMD EPYC, Intel Xeon).", "HSE06 single point, 4 runs (164 atoms): 441 to 606 s each on 16 vCPUs (AMD EPYC)."]}